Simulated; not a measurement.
{"formula": "In3AlAs4", "space_group": "P-43m", "property": "a dopant's or impurity's charge states, levels and formation energy", "of": {"defect": "interstitial Ru"}, "series": ["Guests between the atoms in In3AlAs4 (P-43m)", "Ru between the atoms in different crystals"], "results": {"r²SCAN+rVV10": {"method": {"name": "r²SCAN+rVV10 supercell at one k-point, searched from several starting structures in PBEsol, corrected for its size, and set against HSE06's band edges, with the energies of the states that are stable or nearly so from a larger supercell of 96 atoms at four k-points", "program": "VASP 6.6.1 for the supercells and the alignment of the band edges, and our DFT code for the host's permittivities, gap in HSE06 and competing phases, with our own scripts for the search, the relaxations and the size correction", "known_error": "As it's run here, against 10 measured levels of interstitials (all in Si or Ge), this method was 0.08 eV off on average, or 7% of the gap (18% at worst), where guessing mid-gap is 27% off. Any that it didn't find in the gap (2) count as at its edge. That passed our mark. As it's run here, against 33 measured levels of 4d and 5d metals on a site (21 in Si or Ge), this method was 0.18 eV off on average, or 14% of the gap (35% at worst), and mostly too high, where guessing mid-gap is 26% off. Any that it didn't find in the gap (5) count as at its edge. That passed our mark. The tests of the method as it's run here weren't blind: the calculation, and our rules for which values count, were refined after results on those cases had been seen, though nothing was fitted to them. Formation energies were checked only for 8 interstitial 3d metals in Si, and were 0.43 eV (16%) from measured ones on average, and mostly too low.", "formation_energies": "They are VASP's, all lowered by 0.04 eV, which is our DFT code's difference from it on single points at a charge of +1, each with its own elements. That is because VASP's PAW files here are lighter."}, "values": {"host_band_gap_in_HSE06_eV": 1.04, "stable_charges": [2, 1, 0], "transition_levels": [{"charges": "+2/+1", "above_valence_band_eV": 0.38, "below_conduction_band_eV": 0.66}, {"charges": "+1/0", "above_valence_band_eV": 0.68, "below_conduction_band_eV": 0.36}], "formation_energy_with_fermi_level_at_valence_band_top_eV": {"+3": 3.15, "+2": 2.5, "+1": 2.88, "0": 3.56, "-1": 5.18}, "formation_energy_with_fermi_level_in_mid_gap_eV": 3.4, "growth_for_these_energies": {"favours_the_defect": "most", "chemical_potentials_from_elements_at_0_K_eV": {"Ru": -0.63}, "in_equilibrium_with": ["the phases into which the crystal would decompose, in its place", "solid RuAs₂ from the Materials Project", "solid AlAs from the Materials Project", "solid Ru₂Al₃ from the Materials Project"]}, "unpaired_electrons": {"+2": 0, "+1": 1, "0": 2}, "capture_of_a_carrier": {"check_of_the_relaxation_energy": {"method": "r²SCAN+rVV10 in VASP, on its own structures, corrected for each cell's size", "in_the_first_supercell_at_one_k_point_eV": 0.2, "in_96_atoms_with_four_k_points_eV": 0.2}, "charge_before": 2, "captures": "electron", "zero_phonon_line_eV": 0.66, "relaxation_energy_eV": 0.2, "mean_phonon_energy_meV": 19, "huang_rhys_factor": 10.6, "classical_barrier_to_nonradiative_capture_eV": 0.26, "emission_peak_if_radiative_eV": 0.46, "emission_width_at_300_K_eV": 0.25}}, "bader_charges": {"method": "Bader's partition of r²SCAN+rVV10's density in our DFT code, on VASP's structures and spins, in units of e. They are usually much smaller than formal charges.", "by_the_cell's_charge": {"+2": {"guest": -0.01, "nearest_neighbours": [{"element": "In", "count": 3, "mean_charge": 0.87, "in_the_perfect_crystal": 0.84}, {"element": "Al", "count": 1, "mean_charge": 2.13, "in_the_perfect_crystal": 2.08}, {"element": "As", "count": 6, "mean_charge": -1.05, "in_the_perfect_crystal": -1.15}]}, "+1": {"guest": -0.15, "nearest_neighbours": [{"element": "In", "count": 3, "mean_charge": 0.85, "in_the_perfect_crystal": 0.84}, {"element": "Al", "count": 1, "mean_charge": 2.13, "in_the_perfect_crystal": 2.08}, {"element": "As", "count": 5, "mean_charge": -1.07, "in_the_perfect_crystal": -1.15}]}, "0": {"guest": -0.28, "nearest_neighbours": [{"element": "In", "count": 3, "mean_charge": 0.82, "in_the_perfect_crystal": 0.84}, {"element": "Al", "count": 1, "mean_charge": 2.12, "in_the_perfect_crystal": 2.08}, {"element": "As", "count": 3, "mean_charge": -1.07, "in_the_perfect_crystal": -1.15}]}}}, "second_code": {"method": "Our DFT code repeated the stable states in r²SCAN+rVV10 as single points on VASP's structures and spins, with its own PAW files and its own energies of the elements. It then searched each for a lower electronic state, with the spin free and the atoms held. The structures, the band edges, any change in a larger supercell and any hydrogen-like estimate are taken from the first calculation, so those aren't checked.", "levels_above_valence_band": {"(+2/+1)": {"VASP_eV": 0.38, "dft_eV": 0.35, "difference_as_percent_of_the_gap": -3.1}, "(+1/0)": {"VASP_eV": 0.68, "dft_eV": 0.65, "difference_as_percent_of_the_gap": -2.9}}, "formation_energy_from_the_elements_in_mid_gap": {"VASP_eV": 2.81, "dft_eV": 2.77, "difference_as_percent": -1.6}, "search_by_charge": {"+2": "It found no state more than 0.05 eV lower.", "+1": "It found no state more than 0.05 eV lower.", "0": "It found no state more than 0.05 eV lower."}}, "g0w0": {"method": "Our DFT code ran G₀W₀ from r²SCAN, without spin–orbit coupling, on the host's own cell, with a k-mesh of 3×3×3, and on the defect's closed shells, with the supercell's 48 sites and one k-point. A closed shell's quasiparticle gives the level with the atoms held, and our own code corrects that for the cell's size, taking its charge as a point. VASP's energy of the relaxation that follows is added where an electron leaves, and subtracted where one arrives. A level that takes several electrons at once is the mean of its steps. These levels weren't converged in the cell's size or checked against measurements, and a d or f level can depend strongly on the functional from which G₀W₀ starts.", "host's_gap_eV": 1.07, "levels": {"(+2/+1)": {"r²SCAN+rVV10's_level_as_percent_of_HSE06's_gap": 36, "G₀W₀'s_level_above_its_valence_band_eV": 0.5, "as_percent_of_its_gap": 47, "steps": [{"from_charge": 2, "to_charge": 1, "G₀W₀'s_level_with_the_atoms_held_eV": 0.68, "r²SCAN+rVV10's_relaxation_energy_eV": 0.2, "change_in_a_larger_supercell_eV": 0.03}]}}}}, "HSE06": {"method": {"name": "HSE06 supercell at one k-point, with the atoms relaxed from where r²SCAN+rVV10 left them after a search in PBEsol, and corrected for its size, with r²SCAN+rVV10's changes of energy in a larger supercell of 96 atoms at four k-points", "program": "Our DFT code, after the semilocal runs in VASP 6.6.1, with our own scripts for the search, the relaxations and the size correction", "known_error": "As it's run here, against 9 measured levels of interstitials (all in Si or Ge), this method was 0.13 eV off on average, or 12% of the gap (28% at worst), where guessing mid-gap is 26% off. Any that it didn't find in the gap (2) count as at its edge. That missed our pass mark, since it lacked over a fifth of the levels. It gave no value for 1 more. As it's run here, against 33 measured levels of 4d and 5d metals on a site (21 in Si or Ge), this method was 0.12 eV off on average, or 10% of the gap (32% at worst), and mostly too high, where guessing mid-gap is 26% off. Any that it didn't find in the gap (6) count as at its edge. That passed our mark. The tests of the method as it's run here weren't blind: the calculation, and our rules for which values count, were refined after results on those cases had been seen, though nothing was fitted to them."}, "values": {"host_band_gap_eV": 1.04, "stable_charges": [2, 1, 0], "transition_levels": [{"charges": "+2/+1", "above_valence_band_eV": 0.3, "below_conduction_band_eV": 0.74}, {"charges": "+1/0", "above_valence_band_eV": 0.67, "below_conduction_band_eV": 0.37}], "capture_of_a_carrier": {"check_of_the_relaxation_energy": {"method": "r²SCAN+rVV10 in VASP, on its own structures, corrected for each cell's size", "in_the_first_supercell_at_one_k_point_eV": 0.13, "in_96_atoms_with_four_k_points_eV": 0.19}, "doubt": "In r²SCAN+rVV10 a larger supercell with four k-points makes the relaxation energy 46% higher. Neither cell's value is known to be right. This capture's own is the first cell's, so it and the distance, Huang–Rhys factor, barrier and emission that go with it can't be trusted. The zero-phonon line doesn't depend on it.", "charge_before": 0, "captures": "hole", "zero_phonon_line_eV": 0.67, "relaxation_energy_eV": 0.17, "mean_phonon_energy_meV": 23, "huang_rhys_factor": null, "classical_barrier_to_nonradiative_capture_eV": null, "emission_peak_if_radiative_eV": null, "emission_width_at_300_K_eV": null}}}, "DD-RSH-CAM": {"method": {"name": "DD-RSH-CAM supercell at one k-point, with the atoms relaxed from where r²SCAN+rVV10 left them after a search in PBEsol, and corrected for its size, with r²SCAN+rVV10's changes of energy in a larger supercell of 96 atoms at four k-points", "program": "Our DFT code, after the semilocal runs in VASP 6.6.1, with our own scripts for the search, the relaxations and the size correction", "known_error": "As it's run here, against 9 measured levels of interstitials (all in Si or Ge), this method was 0.23 eV off on average, or 20% of the gap (54% at worst), and mostly too high, where guessing mid-gap is 26% off. Any that it didn't find in the gap (2) count as at its edge. That missed our pass mark, since it lacked over a fifth of the levels. It gave no value for 1 more. As it's run here, against 31 measured levels of 4d and 5d metals on a site (21 in Si or Ge), this method was 0.17 eV off on average, or 13% of the gap (32% at worst), and mostly too high, where guessing mid-gap is 25% off. Any that it didn't find in the gap (6) count as at its edge. That passed our mark. It gave no value for 2 more. The tests of the method as it's run here weren't blind: the calculation, and our rules for which values count, were refined after results on those cases had been seen, though nothing was fitted to them."}, "values": {"host_band_gap_eV": 1.15, "stable_charges": [2, 1, 0], "transition_levels": [{"charges": "+2/+1", "above_valence_band_eV": 0.25, "below_conduction_band_eV": 0.91}, {"charges": "+1/0", "above_valence_band_eV": 0.6, "below_conduction_band_eV": 0.55}], "capture_of_a_carrier": {"check_of_the_relaxation_energy": {"method": "r²SCAN+rVV10 in VASP, on its own structures, corrected for each cell's size", "in_the_first_supercell_at_one_k_point_eV": 0.13, "in_96_atoms_with_four_k_points_eV": 0.19}, "doubt": "In r²SCAN+rVV10 a larger supercell with four k-points makes the relaxation energy 46% higher. Neither cell's value is known to be right. This capture's own is the first cell's, so it and the distance, Huang–Rhys factor, barrier and emission that go with it can't be trusted. The zero-phonon line doesn't depend on it.", "charge_before": 0, "captures": "hole", "zero_phonon_line_eV": 0.6, "relaxation_energy_eV": 0.24, "mean_phonon_energy_meV": 19, "huang_rhys_factor": null, "classical_barrier_to_nonradiative_capture_eV": null, "emission_peak_if_radiative_eV": null, "emission_width_at_300_K_eV": null}}}}, "agreement": "The functionals r²SCAN+rVV10, HSE06 and DD-RSH-CAM agree that this defect can turn positive (a donor level), and that it is stable at a charge of +2, +1 and 0. A level counts here however deep it is, and needn't dope the crystal. Of the levels that can be compared, (+2/+1) differs most: r²SCAN+rVV10, HSE06 and DD-RSH-CAM put it 37%, 29% and 22% of the way up their gaps, and differ by 15% of the gap. These results aren't independent: the hybrids start from r²SCAN+rVV10's structures and spins, or from each other's, and try no other charge, and r²SCAN+rVV10 takes HSE06's band edges.", "formation_energy_from_the_elements_in_mid_gap": {"about": "The guest comes from its element at 0 K, and any atom that it replaces returns to its own, so no compound limits their chemical potentials. The Fermi level is in the middle of HSE06's gap, and each method has its own lowest charge there. The elements have r²SCAN's structures and magnetic orders in each method, but for weak moments and moves worth under 0.05 eV, and any change that r²SCAN found in a larger supercell is added in each. Unless it's noted otherwise, the r²SCAN and rev-vdW-DF2 values are VASP's, shifted by our DFT code's difference from it on single points in r²SCAN. The HSE06 value comes from the same code and supercells as its levels, with no dispersion forces. The rev-vdW-DF2 value comes from single points in VASP on r²SCAN's structures and spins, at each charge within 0.5 eV of the lowest in r²SCAN. HSE06's and rev-vdW-DF2's formation energies haven't been checked against measurements. HSE06's value rests on elemental Ru, and a hybrid is poorly suited to a metal with partly filled d bands.", "r²SCAN+rVV10": {"program": "VASP, shifted towards our DFT code", "charge": 1, "energy_eV": 2.77}, "HSE06": {"program": "our DFT code", "charge": 1, "energy_eV": 2.3, "by_charge_with_fermi_level_at_valence_band_top_eV": {"+2": 1.48, "+1": 1.78, "0": 2.45}}, "rev-vdW-DF2": {"program": "VASP, shifted towards our DFT code", "charge": 1, "energy_eV": 2.85}, "agreement": {"on_the_sign": "they agree", "spread_eV": 0.55, "spread_as_percent_of_the_mean_size": 21}}, "explaining_quantities": {"about": "These are for the first supercell, and the charges that came out stable, except those whose energy is only an estimate. Each functional relaxes from the last one's structure, and stops once it's predicted to gain under 8 meV more (16 in r²SCAN, after its first step), so distances may be a few hundredths of an Å off its own minimum, or still the last one's. One k-point can split bonds that should be equal, by as much as 6% for a soft centre in a narrow gap, and so a splitting of that size doesn't show a real distortion. A guest's move off its site may be false too. Orbitals are Kohn–Sham ones at the supercell's one k-point, which misses the band edges, and count from that functional's own valence-band top with no correction for the cell's charge, so they aren't transition levels. The nearest atoms needn't all be bonded.", "host_band_edges_on_r²SCAN+rVV10's_structure_with_the_mean_potentials_aligned": {"r²SCAN+rVV10": {"valence_band_top_eV": 0.0, "conduction_band_bottom_eV": 0.74}, "HSE06": {"valence_band_top_eV": -0.17, "conduction_band_bottom_eV": 0.87}}, "host_static_permittivity_in_r²SCAN_principal_values": [13.6, 13.6, 13.6], "r²SCAN+rVV10": {"moments_and_shares": "within VASP's atomic spheres", "by_charge": {"+2": {"nearest_atoms_Å": {"Al": [2.58], "As": [2.72, 2.74, 2.75, 2.99, 3.01, 3.04], "In": [2.85, 2.87, 2.88]}, "largest_move_of_a_host_atom_Å": 0.25, "the_cell's_moment_μB": 0, "highest_filled_orbital": {"eV": -0.37, "percent_on_the_guest": 43}, "lowest_empty_orbital": {"eV": 0.7, "percent_on_the_guest": 59}}, "+1": {"nearest_atoms_Å": {"Al": [2.52], "As": [2.72, 2.73, 2.81, 2.95, 3.0], "In": [2.8, 2.81, 2.84]}, "largest_move_of_a_host_atom_Å": 0.25, "the_cell's_moment_μB": 1, "moment_on_the_guest_μB": 0.8, "highest_filled_orbital": {"eV": 0.27, "percent_on_the_guest": 54}, "lowest_empty_orbital": {"eV": 0.85, "percent_on_the_guest": 58}}, "0": {"nearest_atoms_Å": {"Al": [2.46], "As": [2.75, 2.76, 2.79], "In": [2.77, 2.77, 2.79]}, "largest_move_of_a_host_atom_Å": 0.13, "the_cell's_moment_μB": 2, "moment_on_the_guest_μB": 1.52, "highest_filled_orbital": {"eV": 0.5, "percent_on_the_guest": 57}, "lowest_empty_orbital": {"eV": 1.74, "percent_on_the_guest": 55}}}}, "HSE06": {"moments_and_shares": "Hirshfeld's and Voronoi's, in our DFT code", "by_charge": {"+2": {"no_atom_moved_in_this_functional": true, "nearest_atoms_Å": {"Al": [2.58], "As": [2.72, 2.74, 2.75, 2.99, 3.01, 3.04], "In": [2.85, 2.87, 2.88]}, "largest_move_of_a_host_atom_Å": 0.25, "the_cell's_moment_μB": 0, "highest_filled_orbital": {"eV": -0.54, "percent_on_the_guest": 13}, "lowest_empty_orbital": {"eV": 1.15, "percent_on_the_guest": 43}}, "+1": {"nearest_atoms_Å": {"Al": [2.51], "As": [2.73, 2.73, 2.83, 2.95, 3.0], "In": [2.8, 2.81, 2.84]}, "largest_move_of_a_host_atom_Å": 0.24, "the_cell's_moment_μB": 1, "moment_on_the_guest_μB": 0.79, "highest_filled_orbital": {"eV": 0.07, "percent_on_the_guest": 31}, "lowest_empty_orbital": {"eV": 1.37, "percent_on_the_guest": 44}}, "0": {"nearest_atoms_Å": {"Al": [2.45], "In": [2.76, 2.77, 2.79], "As": [2.77, 2.77, 2.8]}, "largest_move_of_a_host_atom_Å": 0.12, "the_cell's_moment_μB": 2, "moment_on_the_guest_μB": 1.53, "highest_filled_orbital": {"eV": 0.32, "percent_on_the_guest": 35}, "lowest_empty_orbital": {"eV": 2.29, "percent_on_the_guest": 22}}}}, "DD-RSH-CAM": {"moments_and_shares": "Hirshfeld's and Voronoi's, in our DFT code", "by_charge": {"+2": {"nearest_atoms_Å": {"Al": [2.58], "As": [2.72, 2.73, 2.74, 2.98, 3.0, 3.02], "In": [2.86, 2.89, 2.89]}, "largest_move_of_a_host_atom_Å": 0.26, "the_cell's_moment_μB": 0, "highest_filled_orbital": {"eV": -0.57, "percent_on_the_guest": 4}, "lowest_empty_orbital": {"eV": 1.34, "percent_on_the_guest": 42}}, "+1": {"nearest_atoms_Å": {"Al": [2.52], "As": [2.73, 2.73, 2.83, 2.95, 2.99], "In": [2.81, 2.82, 2.85]}, "largest_move_of_a_host_atom_Å": 0.25, "the_cell's_moment_μB": 1, "moment_on_the_guest_μB": 0.87, "highest_filled_orbital": {"eV": -0.08, "percent_on_the_guest": 23}, "lowest_empty_orbital": {"eV": 1.51, "percent_on_the_guest": 43}}, "0": {"nearest_atoms_Å": {"Al": [2.45], "In": [2.77, 2.78, 2.79], "As": [2.78, 2.78, 2.8]}, "largest_move_of_a_host_atom_Å": 0.11, "the_cell's_moment_μB": 2, "moment_on_the_guest_μB": 1.64, "highest_filled_orbital": {"eV": 0.12, "percent_on_the_guest": 28}, "lowest_empty_orbital": {"eV": 2.42, "percent_on_the_guest": 6}}}}}, "structure": {"host": {"relaxed_in": "r²SCAN+rVV10", "relaxed_by": "our DFT code", "cell": {"a": 5.973}, "sites": [["In", "3c", 0, 0.5, 0.5], ["Al", "1a", 0, 0, 0], ["As", "4e", 0.2392, 0.2392, 0.2392]], "starting_structure": "an ordered model of a disordered alloy, made by putting other elements into a structure from the Materials Project or the Crystallography Open Database and relaxing it with the learned potential PET-OMat"}, "defect_in_r²SCAN+rVV10": {"supercell_vectors_Å": [[-5.973, -5.973, 5.973], [-5.973, 5.973, 5.973], [-5.973, 0.0, -11.945]], "the_16_nearest_atoms_from_the_guest_by_charge_Å": {"+2": [["Al", 1.47, -1.5, -1.5], ["As", 2.72, 0.0, 0.03], ["As", -0.07, -0.01, -2.73], ["As", -0.02, -2.75, 0.01], ["In", -1.7, -1.54, 1.7], ["In", 1.55, 1.71, 1.71], ["In", -1.75, 1.69, -1.53], ["As", -0.02, 2.99, 0.0], ["As", 0.03, -0.01, 3.01], ["As", -3.04, -0.02, 0.01], ["In", 1.39, 1.52, -4.36], ["In", 4.33, -1.47, 1.58], ["In", 4.37, 1.54, -1.4], ["In", 1.42, -4.36, 1.59], ["In", -1.61, -4.37, -1.42], ["In", -1.63, -1.46, -4.37]], "+1": [["Al", 1.45, -1.44, -1.47], ["As", -0.15, 0.01, -2.72], ["As", -0.09, -2.73, -0.01], ["In", 1.53, 1.69, 1.64], ["As", 2.81, 0.03, -0.01], ["In", -1.85, -1.43, 1.57], ["In", -1.88, 1.59, -1.42], ["As", -0.04, 0.0, 2.95], ["As", -0.09, 3.0, -0.02], ["As", -3.4, 0.02, 0.03], ["In", 1.29, 1.55, -4.32], ["In", 1.36, -4.33, 1.54], ["In", 4.34, -1.44, 1.55], ["In", -1.73, -4.33, -1.38], ["In", 4.37, 1.57, -1.45], ["In", -1.74, -1.41, -4.34]], "0": [["Al", 1.41, -1.4, -1.45], ["As", 2.75, 0.09, 0.04], ["As", -0.08, -2.76, 0.04], ["In", -1.72, -1.39, 1.66], ["In", 1.38, 1.76, 1.64], ["As", -0.09, 0.09, -2.79], ["In", -1.68, 1.73, -1.4], ["As", -0.06, 0.09, 3.12], ["As", -3.21, 0.09, 0.03], ["As", -0.09, 3.28, 0.04], ["In", 4.3, -1.33, 1.61], ["In", 1.34, -4.3, 1.62], ["In", -1.66, -4.3, -1.38], ["In", 4.32, 1.66, -1.35], ["In", -1.66, -1.32, -4.34], ["In", 1.31, 1.66, -4.35]]}}}, "notes": {"on all the methods": ["Charges from +4 to −4 were calculated, in a supercell of 48 atoms whose images lie 10.3 Å apart. There, at one mean-value k-point, away from Γ, VASP relaxed 111 defect structures with PBEsol, and then, with r²SCAN+rVV10, the best at each charge that the defect held. A relaxation stops, often at its first step in the second functional, once it is predicted to gain under 4 meV more in the first or 8 meV in the second (16 after its first step), and that gain is counted. One that runs out of steps may have up to 50 meV left. The size correction (after Kumagai and Oba) uses a static permittivity of 13.6. Of the structures in PBEsol, 36 began from random places, at charges of +2, +1 and 0. Where PBEsol left other forms near the best there, the lowest few were relaxed in r²SCAN+rVV10 too. Last, eleven in PBEsol began from the best structure of a nearby charge, which led to a lower state at a charge of +3. That stage, with its finds carried to nearby charges, lowered the first supercell's own state by 0.10 eV at +3. Since the first supercell's size can decide between close structures, one more of them, at a charge of 0, was relaxed in r²SCAN+rVV10 in a larger one too. No clearly lower state came of that.", "Only its likeliest places and some random ones were calculated, so a lower one may have been missed.", "A guest that takes a host atom's site, and leaves that atom between the others, can count as this defect too, but the search often misses such forms. The values aren't compared with those of the two as separate defects, which may cost less.", "Only the nearest neighbours are listed, so longer bonds may be left out.", "Every value leaves out spin–orbit coupling, which in r²SCAN+rVV10 narrows the host's gap by 0.10 eV (14%).", "The host was relaxed with its symmetry kept. On a coarser k-mesh that both codes took, VASP's gap with the supercell's PAW files differs from our DFT code's in HSE06 by −0.013 eV (−1.3%), and in DD-RSH-CAM by −0.074 eV (−6.4%). The conduction-band bottom is set by our DFT code's gap, so depths below it from VASP's cells would change by as much against VASP's own.", "DD-RSH-CAM's share of exact exchange comes from the electronic permittivity in r²SCAN, and wasn't made self-consistent. Fitted to the screening in the random-phase approximation on r²SCAN's bands, its inverse range is 1.17 Å⁻¹.", "The search can still miss a lower structure. In 91 settled defects of a random sample, twelve further random starting structures at each charge that they held lowered the least energy at some Fermi level by over 0.1 eV in 11, in r²SCAN's first supercell. The median of those falls was 0.4 eV (17% of the gap), and the largest 1.9 eV. Counting unstable charges too, 27 of 424 states fell by over 0.1 eV. This record's values include no such further random structures.", "At a charge of +3, the search's last stage replaced its earlier state, for a gain of under 0.5 eV. That earlier state could still be the lower in a larger supercell or a hybrid.", "To scale any error here, 0.1 eV is 9.6% of this crystal's gap in HSE06. The tests and other runs of ours that the methods' notes cite mostly used earlier builds of the programs."], "on r²SCAN+rVV10": ["Aligned by the mean electrostatic potential, HSE06's valence-band top lies 0.17 eV below r²SCAN+rVV10's, and its conduction-band bottom 0.13 eV above r²SCAN+rVV10's, whose gap is 0.74 eV with the supercell's settings. Unless it is said below, a deep level stays put while those edges move, so its depth changes by that edge's shift.", "With r²SCAN+rVV10, VASP also relaxed the states that are stable or nearly so in a larger supercell, of 96 atoms whose images lie 14.6 Å apart, and corrected them likewise. That changed their energies by −0.02 eV at +2, 0.00 eV at +1 and −0.02 eV at 0. In that cell they and the perfect crystal were last relaxed with four k-points in place of one, which by itself changed their energies by up to 0.03 eV. The results include those changes, while the structures and the relaxation that follows a capture are the first cell's. Any other charge takes the change of the nearest one that was repeated. Counting from the valence-band top, the first cell alone gave (+2/+1) at 0.35 eV; (+1/0) at 0.70 eV.", "At a charge of +2, it has 1 Al at 2.58 Å, 6 As at 2.72 to 3.04 Å and 3 In at 2.87 Å. At a charge of +1, with one unpaired electron and 82% of the atoms' spin on one Ru, it has 1 Al at 2.52 Å, 5 As at 2.72 to 3.00 Å and 3 In at 2.80 to 2.84 Å. At a charge of 0, with two unpaired electrons and 85% of the atoms' spin on one Ru, it has 1 Al at 2.46 Å, 3 As at 2.75 to 2.79 Å and 3 In at 2.77 to 2.79 Å.", "These energies put the crystal 8 meV per atom above its competing phases of other formulas, which is within the functional's error, so it is taken as level with them, which narrows the chemical potentials' range or fixes them. From its element at 0 K, whatever else that would form, it costs 0.63 eV less.", "At a charge of +2 the defect can capture an electron from the conduction-band bottom, which frees 0.66 eV. The atoms then move, by 5.4 amu^½ Å in mass-weighted distance, and give 0.20 eV to phonons, so the emission peaks at 0.46 eV. Of that relaxation, 0.03 eV is the correction for the cell's size, mostly for the ions' polarisation beyond it. The motion and its forces are only those within the cell. By the forces that set off that motion, the phonons' mean energy is 19 meV, and so the Huang–Rhys factor is 11. That makes the band 0.15 eV wide at half its height in the cold, and 0.25 eV at 300 K. The two states' parabolas cross 0.26 eV up, which is the classical barrier to capture without light. Any error in HSE06's gap passes into these energies. Stiff modes rule the phonons' mean energy, so the Huang–Rhys factor is a lower bound. This isn't the light of a transition within Ru's own d or f shells, which wasn't calculated. In our tests of an earlier version of this method in GaN, emission peaks were 0.15 to 0.9 eV too low, or 4 to 26% of its gap.", "Where Ru has a partly filled d or f shell, its levels are less sure, since r²SCAN misplaces such a shell.", "With the Fermi level at the valence-band top, the formation energy is 3.66 eV at a charge of +4, 6.66 eV at −2, 9.25 eV at −3 and 11.79 eV at −4. By these runs those charges are never stable, and in a larger cell the defect may not keep them.", "The chemical potentials rest on energies at 0 K in r²SCAN+rVV10, by our DFT code, of the elements, the host and any competing phases, each relaxed within its symmetry and searched for lower magnetic states in small cells. Those phases were picked from lists of known and predicted crystals by earlier calculations and learned potentials' estimates, so one may have been missed. Unmeasured cells that seem to be only the host with a little of the guest weren't counted."], "on HSE06": ["Our DFT code then relaxed the perfect cell and ten of the defect's structures in HSE06, on the same lattice but without dispersion forces. The perfect cell's atoms hardly moved. The valence-band top and the gap of 1.04 eV are HSE06's by our DFT code for the crystal's own cell, whose atoms were relaxed likewise, but on a k-mesh and with its symmetry kept. That hardly changed the gap.", "At each structure's end our DFT code searched for a lower electronic state, with the net spin free. The atoms were held in that search, so it can miss a state that is lower only once they have moved. For the states that count it found none more than 0.03 eV lower.", "With r²SCAN+rVV10, VASP also relaxed the states that are stable or nearly so in a larger supercell, of 96 atoms whose images lie 14.6 Å apart, and corrected them likewise. That changed their energies by −0.02 eV at +2, 0.00 eV at +1 and −0.02 eV at 0. In that cell they and the perfect crystal were last relaxed with four k-points in place of one, which by itself changed their energies by up to 0.03 eV. HSE06 wasn't run in that cell, and its energies at those charges are given the same changes. Any other charge takes the change of the nearest one that was repeated.", "As the Fermi level rises through the gap, the defect's charge goes from +2 to +1, then 0. (+2/+1) lies 0.30 eV above the valence-band top and 0.74 eV below the conduction-band bottom. (+1/0) lies 0.67 eV above the valence-band top and 0.37 eV below the conduction-band bottom. No negative state was found to be stable in the gap.", "Counting from the valence-band top, the study from r²SCAN+rVV10's energies, in the same gap, has (+2/+1) at 0.38 eV; (+1/0) at 0.68 eV.", "At a charge of +2, it has 1 Al at 2.58 Å, 6 As at 2.72 to 3.04 Å and 3 In at 2.87 Å. At a charge of +1, with one unpaired electron and 74% of the atoms' spin on one Ru, it has 1 Al at 2.51 Å, 5 As at 2.73 to 3.00 Å and 3 In at 2.80 to 2.84 Å. At a charge of 0, with two unpaired electrons and 76% of the atoms' spin on one Ru, it has 1 Al at 2.45 Å, 3 In at 2.77 Å and 3 As at 2.77 to 2.80 Å.", "The defect's own relaxation in HSE06 gained 0.04 eV at +4, 0.01 eV at +3, 0.00 eV at +2, 0.01 eV at +1, 0.01 eV at 0, 0.01 eV at −1, 0.01 eV at −2, 0.02 eV at −3 and 0.07 eV at −4.", "At a charge of 0 the defect can capture a hole from the valence-band top, which frees 0.67 eV. The atoms then move, by 3.8 amu^½ Å in mass-weighted distance, and give 0.17 eV to phonons. Of that relaxation, 0.03 eV is the correction for the cell's size, mostly for the ions' polarisation beyond it. The motion and its forces are only those within the cell. By the forces that set off that motion, the phonons' mean energy is 23 meV. Any error in HSE06's gap passes into these energies. The two charges' structures weren't found in matching places and orientations, and copies that are alike in the crystal can differ in energy in this supercell at its one k-point. So the final state was relaxed again from its copy nearest the initial structure, and ended 0.06 eV higher. The forces lead towards that copy, so the relaxation and distance above are to it. This isn't the light of a transition within Ru's own d or f shells, which wasn't calculated. This hybrid's light, as it's calculated here, wasn't checked against measurement. In r²SCAN+rVV10 a larger supercell with four k-points makes the relaxation energy 46% higher. Neither cell's value is known to be right. This capture's own is the first cell's, so it and the distance, Huang–Rhys factor, barrier and emission that go with it can't be trusted. The zero-phonon line doesn't depend on it.", "Where Ru has a partly filled d or f shell, its levels are less sure, since its starting structures and spins come from semilocal functionals, and a hybrid too can misplace such a shell. That near the valence-band top, and at so high a charge, (+2/+1) may not lie in the gap at all, given the error of the correction for the cell's size."], "on DD-RSH-CAM": ["Our DFT code then relaxed the perfect cell and ten of the defect's structures in DD-RSH-CAM, on the same lattice but without dispersion forces. The perfect cell's atoms hardly moved. The valence-band top and the gap of 1.15 eV are DD-RSH-CAM's by our DFT code for the crystal's own cell, whose atoms were relaxed likewise, but on a k-mesh and with its symmetry kept. That hardly changed the gap. DD-RSH-CAM's share of exact exchange falls from 100% at short range to 9% at long range, which is the inverse of the crystal's electronic permittivity, and is half way between at 0.4 Å.", "At each structure's end our DFT code searched for a lower electronic state, with the net spin free. The atoms were held in that search, so it can miss a state that is lower only once they have moved. For the states that count it found none more than 0.03 eV lower.", "With r²SCAN+rVV10, VASP also relaxed the states that are stable or nearly so in a larger supercell, of 96 atoms whose images lie 14.6 Å apart, and corrected them likewise. That changed their energies by −0.02 eV at +2, 0.00 eV at +1 and −0.02 eV at 0. In that cell they and the perfect crystal were last relaxed with four k-points in place of one, which by itself changed their energies by up to 0.03 eV. DD-RSH-CAM wasn't run in that cell, and its energies at those charges are given the same changes. Any other charge takes the change of the nearest one that was repeated.", "As the Fermi level rises through the gap, the defect's charge goes from +2 to +1, then 0. (+2/+1) lies 0.25 eV above the valence-band top and 0.91 eV below the conduction-band bottom. (+1/0) lies 0.60 eV above the valence-band top and 0.55 eV below the conduction-band bottom. No negative state was found to be stable in the gap.", "Counting from the valence-band top, the study from r²SCAN+rVV10's energies, in HSE06's gap of 1.0 eV, has (+2/+1) at 0.38 eV; (+1/0) at 0.68 eV. That puts (+2/+1) 0.66 eV and (+1/0) 0.36 eV below HSE06's conduction-band bottom.", "At a charge of +2, it has 1 Al at 2.58 Å, 6 As at 2.72 to 3.02 Å and 3 In at 2.88 Å. At a charge of +1, with one unpaired electron and 77% of the atoms' spin on one Ru, it has 1 Al at 2.52 Å, 5 As at 2.73 to 2.99 Å and 3 In at 2.81 to 2.85 Å. At a charge of 0, with two unpaired electrons and 82% of the atoms' spin on one Ru, it has 1 Al at 2.45 Å, 3 In at 2.78 Å and 3 As at 2.78 to 2.80 Å.", "The defect's own relaxation in DD-RSH-CAM gained 0.03 eV at +4, 0.03 eV at +3, 0.01 eV at +2, 0.02 eV at +1, 0.02 eV at 0, 0.02 eV at −1, 0.02 eV at −2, 0.02 eV at −3 and 0.06 eV at −4.", "At a charge of 0 the defect can capture a hole from the valence-band top, which frees 0.60 eV. The atoms then move, by 5.4 amu^½ Å in mass-weighted distance, and give 0.24 eV to phonons. Of that relaxation, 0.04 eV is the correction for the cell's size, mostly for the ions' polarisation beyond it. The motion and its forces are only those within the cell. By the forces that set off that motion, the phonons' mean energy is 19 meV. Any error in DD-RSH-CAM's gap passes into these energies. This isn't the light of a transition within Ru's own d or f shells, which wasn't calculated. This hybrid's light, as it's calculated here, wasn't checked against measurement. In r²SCAN+rVV10 a larger supercell with four k-points makes the relaxation energy 46% higher. Neither cell's value is known to be right. This capture's own is the first cell's, so it and the distance, Huang–Rhys factor, barrier and emission that go with it can't be trusted. The zero-phonon line doesn't depend on it.", "Where Ru has a partly filled d or f shell, its levels are less sure, since its starting structures and spins come from semilocal functionals, and a hybrid too can misplace such a shell. That near the valence-band top, and at so high a charge, (+2/+1) may not lie in the gap at all, given the error of the correction for the cell's size."]}, "run_times": ["HSE06 single point, with a search for lower states, in our DFT code, 2 runs (48 to 49 atoms): 199 to 1,246 s each on 8 vCPUs (AMD EPYC, Intel Xeon).", "HSE06 relaxation, with a search for lower states, in our DFT code, 12 runs (48 to 49 atoms): 180 to 1,762 s each on 8 vCPUs (AMD EPYC, Intel Xeon).", "HSE06 band edges of the host in our DFT code, 2 runs (8 atoms): 14 to 26 s each on 16 vCPUs (AMD EPYC, Intel Xeon).", "HSE06 relaxation of the host's own cell in our DFT code (8 atoms): 22 s on 8 vCPUs (Intel Xeon).", "DD-RSH-CAM single point, with a search for lower states, in our DFT code, 2 runs (48 to 49 atoms): 219 to 2,451 s each on 8 vCPUs (AMD EPYC, Intel Xeon).", "DD-RSH-CAM relaxation, with a search for lower states, in our DFT code, 12 runs (48 to 49 atoms): 167 to 3,651 s each on 8 vCPUs (AMD EPYC, Intel Xeon).", "DD-RSH-CAM band edges of the host in our DFT code, 2 runs (8 atoms): 13 to 25 s each on 16 vCPUs (AMD EPYC, Intel Xeon).", "DD-RSH-CAM relaxation of the host's own cell in our DFT code (8 atoms): 57 s on 8 vCPUs (Intel Xeon).", "HSE06 single point of a reference in our DFT code (2 atoms): 35 s on 8 vCPUs (AMD EPYC).", "r²SCAN+rVV10 single point, with a search for lower states, in our DFT code, 4 runs (48 to 49 atoms): 82 to 241 s each on 8 vCPUs (AMD EPYC, Intel Xeon).", "r²SCAN+rVV10 single point of a reference in our DFT code (2 atoms): 4 s on 8 vCPUs (AMD EPYC).", "G₀W₀ of the host in our DFT code (8 atoms): 19 s on 16 vCPUs (Intel Xeon).", "G₀W₀ of a doped supercell in our DFT code (49 atoms): 175 s on 16 vCPUs (Intel Xeon)."]}